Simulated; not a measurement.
{"formula": "Mg2AgZn2", "space_group": "C2/c", "property": "optical response and colour of a metal", "method": {"name": "r²SCAN", "program": "dft", "known_error": "In our tests on 21 metals, its reflectance near 633 nm missed the measured one by 4 percentage points in the median, but by 19 to 28 in copper, TiN and AuAl₂, and in an earlier test by 38 in VN."}, "notes": ["The spectrum is that of independent particles, without local fields or spin–orbit coupling. The free electrons' damping isn't calculated, but taken as 0.1 eV. The transitions between bands are smeared by 0.1 eV, and their lifetimes, which would smooth peaks and dips, are left out.", "A reflectance is a flat surface's at normal incidence, and the colour is that of its mirror reflection in daylight. They and ε are means over polarisations. The film is free-standing and has that mean ε, and the sunlight is AM1.5G. The sphere is far smaller than the wavelength, and a value for a range is a mean over photon energy.", "r²SCAN puts the filled d bands of Ag too high, so any transitions from them begin too low, in a true metal by some tenths of an eV.", "The lowest plasmon is taken as the first energy at which ε₁ rises through zero with an ε₂ under 2, or under 5 if that zero is sharp. The strongest peak of energy loss can lie far higher. Over 8 eV ε₁ often grazes zero, so the plasmon can be many eV wide, and another zero could have counted. Its energy hasn't been tested against measurement."], "structure": {"cell": {"a": 9.28, "b": 5.352, "c": 7.449, "beta": 109.18}, "sites": [["Mg", "8f", 0.1674, 0.1296, 0.1415], ["Ag", "4e", 0, 0.7404, 0.25], ["Zn", "8f", 0.1199, 0.3565, 0.4775]], "relaxed_in": "r²SCAN", "starting_structure": "a calculated one from the Alexandria database"}, "values": {"unscreened_plasma_energy_of_free_electrons_eV": 6.61, "least_unscreened_plasma_energy_over_polarisations_eV": 6.34, "polarisation_of_plasmon_and_onset": "none, as they are those of the mean ε", "lowest_plasmon_eV": 11.28, "interband_onset_eV": null, "reflectance_percent": {"450 nm": 80, "550 nm": 78, "633 nm": 78, "650 nm": 77}, "permittivity_at_633_nm": {"ε1": -25, "ε2": 26}, "interband_ε2": {"0.5 eV": 87, "0.75 eV": 57, "1 eV": 50, "1.25 eV": 41, "1.5 eV": 35, "2 eV": 24, "3 eV": 7.7, "5 eV": 1.7}, "plasmonic_quality_−ε1/ε2_at_633_nm": 0.95, "colour_CIELAB": {"L*": 91, "a*": 0, "b*": -1, "C*": 1}, "sunlight_absorbed_by_an_opaque_piece_percent": 21, "daylight_through_a_10_nm_film_percent": 16, "width_of_hyperbolic_range_eV": 0.0, "absorption_of_a_small_sphere_in_water_um2_per_um3": {"400 to 700 nm": 8.5, "700 to 1350 nm": 2.7}, "mean_interband_ε2_from_800_to_2500_nm": 51}, "ground_state": {"method": "r²SCAN", "program": "dft", "energy_above_hull_meV_per_atom": 74, "magnetic_order": "none"}, "notes_on_the_results": {"notes": ["The free electrons' plasma energy is 6.61 eV (7.0 at 32° from a, 6.5 along b and 6.3 at 51° from c). With the transitions between bands, the lowest plasmon lies at 11.28 eV, where the mean ε₁ rises through zero and ε₂, with the free electrons' part, is 0.74.", "The mean ε₂ of the transitions between bands is already over 1 at 0.3 eV, the lowest energy that is looked at, so no onset is given. A clear window, in which it stays under 1 just above the plasmon, is looked for only where the plasmon lies under 5 eV.", "At 633 nm, depending on the polarisation, the reflectance runs from 73 to 82%, a contrast of 9 points.", "The absorption of a small sphere of it in water has no strong, clear peak between 0.5 and 5 eV, but rises to 262 μm² per μm³ by 5 eV. The sphere's plasmon needs ε₁ near −3.5 and a small ε₂."]}, "run_times": {"this_property": ["r²SCAN single point with independent-particle optics (10 atoms, 320 k-points, 160-point k-mesh for the optics, 117 bands, k·p interpolation between the k-points): 2.0 min on 4 vCPUs (Intel Xeon)."]}}